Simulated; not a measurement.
{"formula": "Cs2K3NaCl6", "space_group": "C2/m", "property": "relaxed structure and formation energy", "method": {"name": "r²SCAN+rVV10", "program": "dft"}, "notes": ["A learned potential took the relaxation's first steps, and DFT finished it. No distortion of lower symmetry was looked for, except any that an order of spins or orbitals brings, so the crystal may be unstable against one.", "The hull is built from a list of measured and predicted phases of these elements, in the same method. Most of those were relaxed by a learned potential and then loosely by DFT, which in a few left the potential's cell as it was.", "A label such as K1 counts that element's sites, in the structure's order.", "The formation energy is relative to bcc Cs, bcc K, bcc Na and Cl₂ molecules.", "Our list of phases has no other structure of this formula, so none was compared.", "The gap of a halide in r²SCAN+rVV10 is typically 25 to 35% too narrow, by our tests."], "values": {"formation_energy_eV_per_atom": -2.224, "energy_above_hull_meV_per_atom": 58, "cohesive_energy_eV_per_atom": 3.33, "band_gap_eV": 5.46, "gap_is_direct": true, "least_direct_gap_eV": 5.46, "density_g_per_cm3": 2.62, "volume_Å3_per_atom": 32.74, "magnetic_order": "none", "dimensions_of_bonding": 3, "is_polar": false, "nearest_neighbours_Å": {"Na–Cl": 2.89, "K–Cl": 3.04, "Cs–Cl": 3.35}, "neighbours": {"Cs": "6 Cl (2 at 3.35, 2 at 3.36 and 2 at 3.37 Å) [CsCl₆ octahedron, angles 81 to 95°]", "K1": "6 Cl (4 at 3.04 and 2 at 3.54 Å) [KCl₆ octahedron, uneven bonds, angles 84 to 96°]", "K2": "6 Cl (2 at 3.06, 2 at 3.10 and 2 at 3.30 Å) [KCl₆ octahedron, angles 82 to 97°]", "Na": "6 Cl (2 at 2.89 and 4 at 3.08 Å) [NaCl₆ octahedron, angles 84 to 96°]", "Cl1": "1 Na at 2.89 Å, 3 K (2 at 3.10 and 1 at 3.54 Å) and 2 Cs at 3.35 Å", "Cl2": "3 K (1 at 3.04, 1 at 3.06 and 1 at 3.30 Å), 1 Na at 3.08 Å and 2 Cs at 3.36 and 3.37 Å"}, "lowest_mixture_of_other_formulas": [{"formula": "KCl", "space_group": "Fm-3m", "share_of_atoms": 0.5, "formation_energy_eV_per_atom": -2.288, "structure_is_from": "the Materials Project"}, {"formula": "CsCl", "space_group": "Pm-3m", "share_of_atoms": 0.333, "formation_energy_eV_per_atom": -2.341, "structure_is_from": "the Materials Project"}, {"formula": "NaCl", "space_group": "Fm-3m", "share_of_atoms": 0.167, "formation_energy_eV_per_atom": -2.147, "structure_is_from": "the Materials Project"}], "energy_above_that_mixture_meV_per_atom": 58}, "structure": {"cell": {"a": 7.938, "b": 13.611, "c": 7.734, "beta": 109.9}, "sites": [["Cs", "4g", 0, 0.167, 0], ["K", "2c", 0, 0, 0.5], ["K", "4h", 0, 0.3308, 0.5], ["Na", "2b", 0, 0.5, 0], ["Cl", "4i", 0.2957, 0, 0.2456], ["Cl", "8j", 0.2414, 0.3481, 0.2653]], "relaxed_in": "r²SCAN+rVV10", "before_relaxation": {"source": "a calculated one from the Alexandria database", "space_group": "C2/m", "cell": {"a": 8.054, "b": 13.908, "c": 7.956, "beta": 109.78}, "sites": [["Cs", "4g", 0, 0.1678, 0], ["K", "2c", 0, 0, 0.5], ["K", "4h", 0, 0.3332, 0.5], ["Na", "2b", 0, 0.5, 0], ["Cl", "4i", 0.2949, 0, 0.2407], ["Cl", "8j", 0.2427, 0.3472, 0.2648]]}}, "notes_on_the_results": {"notes": ["No moments survive from a start with parallel spins.", "The band gap is direct, at Γ. The valence bands are as high at a point near k = (0.15, 0.45, 0.12), to within 0.01 eV. Here k is in the reciprocal axes of the conventional cell."], "on_the_method": {"known_error": "On compounds with a large volume per atom in our tests, it missed measured formation enthalpies by 0.06 eV per atom and volumes by 1.7% on average. Its competing phases and elements may have used any of our builds. Put on one zero, their energies agreed within 0.13 meV per atom in nine of ten, but about one magnetic run in fifty ended in another state."}}, "run_times": {"relaxation_and_ground_state": ["The learned potential PET-MAD, first guess at the structure, which DFT may not use (12 atoms): 14 s on 4 vCPUs (Intel Xeon).", "r²SCAN+rVV10 single point (12 atoms, 3×3×3 k-mesh, spin-polarised): 12 s on 4 vCPUs (Intel Xeon).", "r²SCAN+rVV10 single point (12 atoms, 96 k-points): 4 s on 16 vCPUs (AMD EPYC).", "r²SCAN+rVV10 relaxation (12 atoms, 3×3×3 k-mesh, 4 steps): 5 s on 16 vCPUs (Intel Xeon).", "r²SCAN+rVV10 single point with band energies (12 atoms, 3×3×3 k-mesh, bands at 80 k-points): 10 s on 16 vCPUs (Intel Xeon).", "r²SCAN+rVV10 single point with band energies, 2 runs (12 atoms, 3×3×3 k-mesh): 8 s (bands at 15 k-points) and 9 s (bands at 20 k-points) on 4 vCPUs (Intel Xeon).", "Together these used 7.9 vCPU-minutes."]}}